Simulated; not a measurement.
{"formula": "Mn4P6N12S", "space_group": "I-43m", "property": "band gap", "method": {"name": "HSE06, without phonons or spin–orbit coupling", "program": "dft", "known_error": "We have no test on such salts of divalent manganese, and in our tests on ten ionic halides without moments, to which it gave 4 to 6 eV, HSE06 was 1.1 to 2.6 eV narrower than the measured band gap."}, "notes": ["Excitations within a partly filled d shell can absorb light far below this gap.", "The remaining notes are on the crystal's structure and ground state.", "r²SCAN can choose the wrong magnetic order, or give one to a crystal that really has none."], "structure": {"cell": {"a": 8.31}, "sites": [["Mn", "8c", 0.1669, 0.1669, 0.1669], ["P", "12d", 0.25, 0.5, 0], ["N", "24g", 0.1424, 0.1424, 0.4182], ["S", "2a", 0, 0, 0]], "relaxed_in": "r²SCAN", "starting_structure": "a guess, made by putting other elements into another crystal's structure, and relaxing or resizing it with learned potentials"}, "values": {"band_gap_eV": 5.04, "gap_type": "indirect, but nearly direct", "valence_top_at": "N", "conduction_bottom_at": "Γ", "least_direct_gap_eV": 5.05, "least_direct_gap_at": "Γ"}, "ground_state": {"method": "r²SCAN", "program": "dft", "energy_above_hull_meV_per_atom": 0, "band_gap_eV": 3.2, "magnetic_order": "antiferromagnetic"}, "run_times": {"this_property": ["HSE06 single point with band energies (23 atoms, 3×3×3 k-mesh, bands at 5 k-points, spin-polarised): 69 s on 16 vCPUs (AMD EPYC)."]}}